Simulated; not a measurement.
{"material": "amorphous Si₅₈H₄₂ at 1.881 g/cm³", "nominal_atomic_percent": {"H": 42.0, "Si": 58.0}, "how_its_cells_were_made": "Learned potentials (NEPs) cooled 6 melts of about 143 atoms (starting temperature 2000 to 2200 K) at 4.6 to 310 K/ps, at the stated density. Of several coolings of each, the amorphous one of lowest energy was annealed by the learned potential PET-MAD. The amorphous ones were 6 from NEP89. VASP, in r²SCAN+rVV10 without spin, then relaxed each glass's atoms at 0 K. Springs hindered gas molecules from forming while it was hot. The density is an input. So fast a quench leaves far more dangling bonds than a real film has, and the composition may really crystallise or unmix.", "cell": "Number 2 of 6. One cell's values scatter about the glass's.", "atoms_in_the_cell": {"H": 60, "Si": 83}, "structure": {"method": "A learned potential's quench, last relaxed in r²SCAN+rVV10 by our DFT code.", "cubic_cell_side_angstrom": 12.829, "positions_angstrom": {"H": [[9.89, 5.46, 11.8], [0.16, 10.71, 10.17], [5.72, 0.43, 0.86], [3.55, 1.88, 1.36], [0.26, 9.73, 4.01], [7.0, 9.26, 9.99], [6.52, 2.51, 1.69], [12.7, 6.43, 9.8], [6.51, 8.23, 0.58], [6.73, 1.7, 4.77], [8.87, 3.71, 2.42], [7.16, 9.24, 3.62], [11.88, 0.72, 3.0], [10.74, 6.77, 9.42], [8.13, 12.47, 11.76], [4.52, 12.07, 11.73], [7.29, 4.35, 8.6], [4.98, 8.66, 4.49], [6.86, 5.18, 6.72], [11.4, 5.0, 4.13], [1.27, 11.91, 12.43], [12.68, 8.69, 11.05], [12.04, 7.13, 8.0], [2.49, 8.98, 3.72], [8.05, 4.24, 0.07], [4.28, 9.9, 10.81], [0.97, 10.62, 5.66], [10.26, 7.63, 1.67], [8.7, 5.75, 1.86], [5.8, 11.24, 1.17], [10.97, 10.24, 11.77], [10.94, 0.25, 4.88], [3.05, 12.28, 0.72], [7.07, 9.04, 5.88], [2.96, 12.31, 10.24], [12.38, 10.79, 0.76], [1.66, 10.05, 9.24], [6.65, 6.12, 0.63], [2.52, 0.9, 12.26], [11.49, 9.24, 2.6], [9.15, 8.65, 4.84], [6.43, 10.6, 11.75], [9.7, 12.56, 10.14], [7.96, 6.83, 5.76], [10.15, 5.99, 6.47], [10.76, 2.64, 3.44], [5.51, 4.83, 9.71], [1.76, 10.55, 1.76], [0.38, 5.15, 7.65], [8.85, 9.06, 0.32], [1.17, 9.08, 0.49], [4.97, 1.44, 6.43], [9.18, 12.59, 2.97], [7.97, 7.66, 3.03], [6.71, 1.44, 12.09], [9.48, 6.09, 4.09], [11.36, 11.6, 2.8], [5.5, 3.83, 0.75], [7.66, 10.59, 1.7], [8.7, 0.07, 5.7]], "Si": [[11.36, 7.49, 0.69], [3.4, 3.96, 3.38], [12.22, 4.02, 7.72], [5.51, 7.49, 7.89], [6.53, 1.05, 1.93], [8.98, 10.34, 1.07], [2.42, 2.25, 6.27], [2.79, 7.13, 9.95], [8.08, 6.54, 10.63], [10.55, 10.36, 2.82], [9.08, 2.83, 10.16], [5.41, 2.58, 7.29], [8.72, 1.77, 8.08], [2.02, 6.2, 1.11], [5.58, 4.15, 11.04], [6.91, 2.24, 10.85], [5.16, 4.52, 2.02], [4.31, 6.01, 4.26], [9.88, 7.83, 10.01], [9.93, 2.69, 2.22], [0.0, 4.76, 4.47], [0.68, 8.01, 1.41], [11.22, 5.45, 12.49], [11.29, 8.8, 11.58], [0.64, 2.73, 1.22], [5.34, 11.14, 10.9], [12.77, 8.12, 7.17], [9.72, 10.02, 4.96], [2.56, 0.04, 7.19], [4.13, 6.59, 1.96], [11.32, 0.03, 11.6], [3.71, 5.95, 8.01], [1.14, 12.09, 5.51], [3.05, 7.01, 5.98], [2.91, 11.46, 1.95], [2.23, 2.62, 9.72], [1.84, 8.76, 8.53], [8.84, 0.66, 1.83], [0.13, 2.76, 5.91], [12.04, 0.52, 5.85], [12.66, 12.1, 9.77], [3.34, 3.7, 11.48], [3.53, 1.84, 4.27], [2.1, 5.66, 11.67], [8.12, 11.53, 5.85], [5.68, 0.88, 4.1], [5.92, 11.75, 8.71], [5.02, 8.32, 0.68], [0.32, 0.7, 2.24], [1.06, 8.55, 3.64], [11.36, 3.3, 0.45], [2.14, 0.09, 3.56], [10.01, 4.7, 7.22], [5.88, 11.63, 5.15], [9.29, 12.29, 12.67], [8.02, 10.94, 8.12], [11.52, 11.99, 7.72], [12.77, 3.26, 9.84], [1.97, 0.27, 9.45], [9.17, 8.93, 8.07], [6.52, 1.23, 8.8], [4.87, 10.3, 1.83], [11.09, 9.79, 6.88], [5.78, 9.73, 3.85], [6.95, 3.87, 6.0], [0.03, 12.15, 0.37], [4.39, 11.33, 6.97], [9.1, 2.88, 6.02], [8.61, 4.84, 9.11], [3.77, 8.98, 7.15], [6.43, 4.98, 3.95], [4.45, 8.25, 11.22], [8.29, 6.22, 3.21], [2.65, 2.16, 0.2], [9.51, 12.55, 8.66], [1.31, 4.47, 2.55], [0.8, 6.9, 5.32], [11.1, 2.29, 11.2], [12.8, 5.36, 10.82], [3.4, 3.58, 7.89], [7.51, 7.88, 6.7], [6.35, 7.92, 9.98], [7.16, 5.3, 12.34]]}}, "density": {"method": "It's an input.", "g_per_cm3": 1.88}, "pressure": {"method": "The static pressure at that density, in r²SCAN+rVV10 by our DFT code.", "known_error": "It was within 1.5 GPa of VASP's in 19 films. It depends on the quench, and isn't a prediction of a deposited film's stress.", "gpa": 2.2}, "thermal_conductivity": {"method": "Calculated by the harmonic theory of Allen and Feldman, in r²SCAN+rVV10 without spin, by our plane-wave PAW DFT code. That relaxed the cell's atoms again at its volume, to 0.003 eV/Å, and found its force constants by perturbation theory, at 500 eV and the k-point (¼, ¼, ¼). They were interpolated to 4×4×4 wavevectors, with the long-ranged forces of the Born charges. A mode's diffusivity sums its couplings to the others by the heat flux, and we gave that sum's delta function a Gaussian's standard deviation of 1.1 meV, which is four spacings of the lower half of the modes. The modes have Bose–Einstein statistics, and the structure is frozen at every temperature. Anharmonicity, the long free paths of sound waves, any electrons' heat and a film's interfaces are left out.", "known_error": "It failed its check, and can read far too low. For 17 films of silicon nitride, silicon and carbon at room temperature, it gave a median 0.7 of the measured value, and 0.4 to 1.0 for eight in ten. It told them apart no better than one constant does. Hydrogenated silicon came out at a third of the measured value, and a bulk diamond-like carbon at under a tenth. Three carbon films read 0.8 to 1.5 at room temperature, and 0.4 to 0.9 at 100 K.", "at_300_k_w_per_m_k": 0.53, "along_x_y_and_z_at_300_k_w_per_m_k": [0.519, 0.552, 0.519], "by_temperature_w_per_m_k": {"100 K": 0.325, "150 K": 0.412, "200 K": 0.468, "250 K": 0.505, "300 K": 0.53, "400 K": 0.561, "500 K": 0.578, "600 K": 0.588}}, "dielectric_response": {"method": "Perturbation theory in r²SCAN+rVV10 by our DFT code, on a shifted 2×2×2 mesh, with the ions' part from the harmonic modes at Γ. One soft mode can dominate that part in a cell.", "known_error": "These weren't checked against measurements, and defect levels in a quenched cell's gap can inflate them. In 16 cells the electronic constant was a median 7% above that of a method in VASP, and the static one 11%.", "electronic_dielectric_constant": 8.59, "static_dielectric_constant": 9.94, "mean_born_charges_e": {"H": -0.56, "Si": 0.4}}, "run_times": ["r²SCAN+rVV10 relaxation, perturbation theory with a field and Allen–Feldman sums in our DFT code (143 atoms): 1,850 s on 16 vCPUs (AMD EPYC)."]}